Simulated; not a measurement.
{"formula": "MgSe", "space_group": "Pmmn", "property": "orbital make-up of the electronic states", "method": {"name": "r²SCAN+rVV10, with Löwdin's projections of the states", "program": "our DFT code", "known_error": "In our tests on 61 crystals, our DFT code and VASP agreed within 0.05 eV on a centre and 1 point on a share nine times in ten, but another choice of orbitals often changes a share by 10 to 60% of itself, and typically moves a centre by 0.1 eV, or by 0.3 for an early metal's d and 0.7 for a metal's p."}, "notes": ["Our DFT code projects the states on free atoms' orbitals, made orthogonal by Löwdin's method, and our own script averages over energy, so counts and shares are approximate.", "A shell's centre is the mean energy of the middle 80% of its filled states, over all its element's atoms, and its marks are the means around their 10% and 90% points. Its count includes its share of the bonds, so a formally empty shell has one too.", "Energies are from the valence-band top, and states are counted down to −17 eV. A shell may have gaps between its marks, so its centre is a mean and needn't be a level. Weight in a distant band can pull a mark far out, and the centre too.", "The shares of the highest filled and the lowest empty state are means over any states that are degenerate with them. Those within 0.3 eV can differ, since a flatter band nearby can outweigh that state.", "These states are calculated without spin–orbit coupling, which would split Se 4p.", "The remaining notes are on the crystal's structure and ground state.", "The gap in r²SCAN+rVV10 is typically 20 to 30% too narrow, by our tests."], "caution": "Some of these results are doubtful; see the notes after them.", "structure": {"origin_choice": 2, "cell": {"a": 4.213, "b": 13.023, "c": 6.063}, "sites": [["Mg", "2a", 0.25, 0.25, 0.0686], ["Mg", "4e", 0.25, 0.599, 0.4368], ["Se", "2b", 0.25, 0.75, 0.1693], ["Se", "4e", 0.25, 0.0923, 0.3188]], "relaxed_in": "r²SCAN+rVV10", "starting_structure": "a calculated one from the Alexandria database"}, "values": {"filled_shells": {"Se 4p": {"electrons_per_atom": 5.4, "centre_eV": -1.33, "lower_mark_eV": -2.9, "upper_mark_eV": -0.3}}, "shares_within_0.3_eV_of_the_valence_band_top_percent": {"Se 4p": 98, "the rest": 2}, "shares_within_0.3_eV_of_the_conduction_band_bottom_percent": {"Se 4p": 5, "the rest": 95}, "shares_of_the_highest_filled_state_percent": {"Se 4p": 98, "the rest": 2}, "shares_of_the_lowest_empty_state_percent": {"Se 4p": 2, "the rest": 98}}, "ground_state": {"method": "r²SCAN+rVV10", "program": "our DFT code", "energy_above_hull_meV_per_atom": 100, "magnetic_order": "none"}, "notes_on_the_results": {"notes": ["The rest of the states lies in shells that aren't named, such as most elements' outer s, or in no orbital, as between the atoms. At the conduction-band bottom it is so large that the named shells are a poor description. Most metals' empty p shells aren't projected on, so their neighbours' counts and shares take in part of that weight.", "The remaining notes are on the crystal's structure and ground state.", "The crystal lies 100 meV per atom above another structure of this formula, a measured one (COD 9008673) in space group Fm-3m."]}, "run_times": {"this_property": ["Our DFT code, r²SCAN+rVV10 single point with density of states (12 atoms, 72 k-points, 585-point k-mesh for the density of states): 19 s on 16 vCPUs (AMD EPYC)."]}}